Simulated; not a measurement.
{"material": "amorphous SiO₂/largely crystalline HfO₂ with an oxide layer of 75% Ac and 25% Ce", "family": "dipole layers between amorphous silica and largely crystalline hafnia", "design": {"dopant": "Ac", "codopant": "Ce", "share": 25}, "added_cations_1e14_per_cm2": {"Ac": 5.44, "Ce": 1.81}, "method": "Learned potentials made this structure. NEP89 quenched the two films, and PET-MAD relaxed them, and then, with every mass set to 25 u, melted the middle of the stack at 5000 K, held it at 3200 K for 4.5 ps, cooled it to 1400 K in 9 ps and then to 100 K, and relaxed it. r²SCAN at 500 eV (PAW, Γ point, dipole correction) then relaxed it for up to 12 steps, towards 0.12 eV/Å. Atoms tagged 0 stayed where the potentials put them, and those tagged 2 moved as one body. The undoped stacks' and crystalline oxides' values were calculated beforehand in the DFT code, with the same PAW files. A threshold shift is the vacuum step of a blank, which is the same stack with a layer of HfO₂, less this stack's.", "check_against_measurements": "This method missed its check: for six elements, differences between mean shifts were 0.32 V off, where 0.25 was allowed and predicting no change gives 0.44. That supports a large change's direction, and not its size. The other quantities are unchecked. No measured shift was compared for Ac. No measured shift was compared for Ce.", "limits": "There is no silicon channel, gate metal or fixed charge, and the layer was put at the interface by hand. The potentials have no explicit long-range electrostatics. PET-MAD's energies favour large dipoles more than r²SCAN's do, so it probably exaggerates differences between layers. The slab's free faces can set its gap. The melt's height is fixed by an assumed volume for each oxide, which the added thickness mostly repeats.", "note": "This is one small glass. Its step scatters from glass to glass by 0.6 to 1.2 V, depending on the layer, so only the mean of many is a prediction. A state's shares are as the DFT code divides it among the atoms, and another division would give other shares.", "zero_of_the_shifts": "The blank only adds HfO₂ to HfO₂, which should shift nothing, yet its vacuum step lies 0.26 ± 0.05 V from that of the stack with no layer, for an unknown cause. So the zero of these shifts is unsure by about that much, and those from the blank were mostly more negative than the measured ones.", "threshold_shift_of_all_cells_V": {"mean": -0.518, "standard_error": 0.067, "cells": 126, "mean_from_the_stack_with_no_layer": -0.249}, "r2SCAN": {"vacuum_step_hafnia_less_silica_eV": -1.976, "slab_gap_eV": 1.277, "highest_filled_state_shares": {"O": 0.93, "Si": 0.02, "Hf": 0.0, "Ce": 0.01, "Ac": 0.03}, "lowest_empty_state_shares": {"O": 0.05, "Si": 0.0, "Hf": 0.0, "Ce": 0.95, "Ac": 0.0}, "threshold_shift_V": 0.115, "largest_force_left_eV_per_angstrom": 0.4, "dopants": {"Ac": {"effective_coordination_number": 5.57, "oxygen_bond_angstrom": 2.517, "share_of_its_oxygens_on_Si": 0.67, "share_of_its_oxygens_on_Hf": 0.37}, "Ce": {"effective_coordination_number": 5.43, "oxygen_bond_angstrom": 2.271, "share_of_its_oxygens_on_Si": 0.4, "share_of_its_oxygens_on_Hf": 0.5}}, "Si_O_Si_bridges": 39, "oxygens_on_one_Si": 18, "O_O_bonds": 0}, "structure_from_the_learned_potentials": {"cell_angstrom": [10.5, 10.5, 30.0], "elements": "O O O O Si O Si O O O O O Si O O Si Si Si O Si Si O O O Si O Si O O Si O O O Si O O O O O Si Si O O Si O O O O O Si Si O O O O O O Si Si O Si O O O Si Si O O Si O O Si O Hf Hf O O O O O O O O O O O O Hf O O Hf Hf O O O Hf Hf O O Hf O Hf Hf O Hf Hf Hf Hf O O Hf O Hf O O O O O O O O O O Hf O O O O Hf Hf Hf Hf O O O O Hf O Hf O O Hf O O Ce Ac O O O Ac O O O Ac O Ac Ac O O O O Ac O O Ce", "tags": "010011110010000101000110111100010010000011101100100010111111000110101101212112222211122112221222111211121121112222121111211121222112122222212111111111111111111111111", "positions_angstrom": [[7.958, 3.794, 7.779], [6.271, 8.677, 10.139], [5.118, 6.359, 5.479], [9.864, 5.05, 6.228], [2.88, 9.696, 9.647], [0.767, 2.865, 9.864], [3.406, 4.848, 10.867], [8.253, 9.192, 11.889], [9.252, 0.925, 7.93], [0.346, 1.408, 5.797], [2.516, 6.167, 10.641], [6.62, 9.999, 7.793], [1.799, 3.466, 8.741], [5.679, 4.941, 7.568], [5.818, 0.955, 5.62], [1.752, 7.475, 11.269], [1.825, 1.175, 6.475], [7.26, 8.029, 11.272], [1.164, 7.209, 6.686], [4.845, 2.131, 6.17], [5.746, 4.946, 5.935], [6.484, 3.561, 9.843], [7.381, 4.809, 12.225], [1.703, 10.051, 6.48], [0.964, 1.385, 10.519], [3.973, 2.675, 14.286], [8.912, 6.831, 16.978], [2.3, 8.026, 20.266], [5.318, 7.782, 7.808], [0.31, 5.913, 7.26], [3.46, 8.271, 6.134], [4.966, 5.181, 11.071], [8.858, 8.914, 8.959], [5.643, 9.071, 8.742], [2.759, 8.812, 11.0], [2.117, 8.838, 8.559], [7.311, 4.863, 5.47], [4.976, 3.59, 5.418], [1.847, 2.175, 7.763], [2.095, 8.552, 6.96], [9.49, 7.52, 9.57], [1.653, 7.358, 12.836], [7.928, 0.664, 10.308], [9.296, 1.217, 6.301], [1.653, 3.862, 14.498], [3.159, 3.853, 9.568], [4.357, 10.012, 9.06], [9.771, 6.56, 8.285], [8.283, 6.985, 10.516], [6.4, 3.652, 8.252], [5.002, 7.804, 6.208], [8.697, 2.614, 5.724], [0.361, 7.668, 10.438], [8.28, 0.032, 5.751], [8.696, 1.172, 12.974], [6.324, 0.389, 12.546], [2.98, 3.968, 12.193], [9.033, 0.032, 9.27], [7.819, 0.262, 11.917], [3.952, 5.298, 14.412], [6.719, 10.214, 6.155], [3.318, 1.574, 5.897], [5.481, 2.404, 7.68], [1.199, 1.552, 12.064], [3.673, 1.092, 15.21], [8.514, 4.124, 6.282], [10.428, 0.239, 10.089], [6.064, 8.851, 5.531], [6.245, 4.136, 11.353], [6.341, 7.501, 12.432], [1.253, 4.799, 7.992], [3.103, 4.024, 13.852], [6.148, 2.308, 22.758], [7.686, 9.276, 20.555], [7.612, 2.306, 24.15], [5.19, 2.437, 18.965], [1.017, 5.938, 19.353], [0.894, 5.809, 22.761], [0.895, 9.313, 22.758], [0.897, 2.312, 22.767], [8.87, 9.322, 22.56], [3.658, 7.562, 24.517], [1.06, 9.324, 18.367], [7.463, 0.767, 20.648], [8.861, 2.741, 15.772], [6.465, 4.054, 24.58], [3.622, 9.323, 22.561], [1.509, 7.318, 18.006], [4.639, 0.574, 20.981], [3.657, 4.06, 24.527], [5.034, 7.557, 23.051], [7.617, 5.806, 24.149], [5.146, 4.01, 20.959], [1.22, 7.561, 24.57], [8.873, 2.31, 22.568], [5.028, 0.559, 23.05], [2.679, 5.884, 20.587], [2.827, 6.697, 16.758], [5.284, 0.765, 15.226], [10.279, 0.562, 23.052], [0.578, 0.584, 16.34], [4.2, 9.193, 20.291], [2.256, 0.38, 17.584], [6.47, 7.557, 24.576], [9.222, 5.787, 20.272], [6.904, 2.549, 20.062], [7.617, 9.31, 24.146], [3.848, 2.378, 20.414], [6.335, 3.766, 15.744], [9.19, 9.541, 19.359], [2.367, 5.809, 24.146], [6.144, 9.308, 22.761], [2.365, 2.31, 24.155], [8.904, 4.061, 24.524], [8.948, 5.683, 18.229], [1.213, 0.559, 24.579], [3.135, 1.96, 16.552], [3.667, 9.643, 18.487], [10.127, 7.578, 20.966], [10.174, 4.086, 20.934], [8.904, 0.558, 24.525], [4.828, 7.327, 20.951], [10.486, 2.248, 18.495], [5.999, 5.76, 19.962], [6.462, 0.559, 24.576], [2.332, 3.804, 20.566], [3.655, 0.562, 24.523], [1.216, 4.063, 24.582], [10.282, 7.562, 23.048], [0.702, 2.489, 20.246], [0.492, 9.256, 20.286], [10.281, 4.058, 23.056], [7.591, 4.472, 20.359], [8.872, 5.812, 22.564], [8.909, 7.563, 24.517], [3.624, 5.807, 22.564], [2.366, 9.314, 24.145], [3.622, 2.314, 22.569], [5.029, 4.055, 23.055], [3.933, 5.661, 19.157], [6.146, 5.805, 22.765], [7.865, 4.117, 16.98], [7.825, 2.548, 18.315], [7.904, 8.04, 17.124], [7.004, 1.853, 14.453], [6.532, 6.004, 14.115], [2.82, 0.538, 13.91], [2.418, 0.718, 9.996], [0.243, 0.621, 20.976], [4.104, 1.274, 12.016], [6.253, 5.172, 18.039], [3.281, 10.042, 16.057], [5.712, 2.917, 12.27], [3.053, 7.88, 14.655], [6.05, 9.165, 19.46], [4.195, 4.386, 16.95], [5.877, 9.327, 16.881], [2.374, 1.442, 19.414], [10.474, 7.255, 16.808], [5.276, 7.744, 15.29], [7.548, 7.083, 20.342], [0.397, 1.87, 14.224], [7.719, 0.342, 16.026], [8.406, 5.78, 15.815], [9.211, 0.852, 17.424]]}, "structure_after_r2SCAN": {"cell_angstrom": [10.5, 10.5, 30.0], "elements": "O O O O Si O Si O O O O O Si O O Si Si Si O Si Si O O O Si O Si O O Si O O O Si O O O O O Si Si O O Si O O O O O Si Si O O O O O O Si Si O Si O O O Si Si O O Si O O Si O Hf Hf O O O O O O O O O O O O Hf O O Hf Hf O O O Hf Hf O O Hf O Hf Hf O Hf Hf Hf Hf O O Hf O Hf O O O O O O O O O O Hf O O O O Hf Hf Hf Hf O O O O Hf O Hf O O Hf O O Ce Ac O O O Ac O O O Ac O Ac Ac O O O O Ac O O Ce", "tags": "010011110010000101000110111100010010000011101100100010111111000110101101212112222211122112221222111211121121112222121111211121222112122222212111111111111111111111111", "positions_angstrom": [[7.958, 3.794, 7.779], [6.259, 8.602, 10.133], [5.118, 6.359, 5.479], [9.864, 5.05, 6.228], [2.868, 9.736, 9.613], [0.727, 2.877, 9.831], [3.282, 4.87, 10.856], [8.224, 9.128, 11.85], [9.252, 0.925, 7.93], [0.346, 1.408, 5.797], [2.612, 6.284, 10.445], [6.62, 9.999, 7.793], [1.799, 3.466, 8.741], [5.679, 4.941, 7.568], [5.818, 0.955, 5.62], [1.772, 7.493, 11.148], [1.825, 1.175, 6.475], [7.267, 7.924, 11.25], [1.164, 7.209, 6.686], [4.845, 2.131, 6.17], [5.746, 4.946, 5.935], [6.417, 3.555, 9.857], [7.055, 4.217, 12.53], [1.703, 10.051, 6.48], [0.911, 1.413, 10.506], [3.031, 2.51, 14.174], [8.328, 6.396, 17.008], [1.544, 7.434, 20.302], [5.318, 7.782, 7.808], [0.31, 5.913, 7.26], [3.46, 8.271, 6.134], [4.838, 5.032, 11.268], [8.858, 8.914, 8.959], [5.643, 9.071, 8.742], [2.736, 8.882, 10.993], [2.117, 8.838, 8.559], [7.311, 4.863, 5.47], [4.976, 3.59, 5.418], [1.847, 2.175, 7.763], [2.095, 8.552, 6.96], [9.491, 7.521, 9.55], [1.592, 7.247, 12.685], [7.836, 0.61, 10.285], [9.296, 1.217, 6.301], [0.994, 4.052, 14.335], [3.144, 3.865, 9.557], [4.357, 10.012, 9.06], [9.771, 6.56, 8.285], [8.312, 6.921, 10.484], [6.4, 3.652, 8.252], [5.002, 7.804, 6.208], [8.697, 2.614, 5.724], [0.371, 7.727, 10.37], [8.28, 0.032, 5.751], [8.468, 1.117, 12.96], [6.2, 0.174, 12.547], [2.521, 4.178, 12.106], [8.993, 0.03, 9.265], [7.689, 0.159, 11.875], [3.45, 5.103, 14.457], [6.719, 10.214, 6.155], [3.318, 1.574, 5.897], [5.481, 2.404, 7.68], [1.139, 1.555, 12.061], [3.022, 0.723, 15.307], [8.514, 4.124, 6.282], [10.362, 0.268, 10.109], [6.064, 8.851, 5.531], [5.974, 3.805, 11.414], [6.429, 7.297, 12.413], [1.253, 4.799, 7.992], [2.473, 4.001, 13.73], [5.427, 1.701, 22.786], [6.905, 8.677, 20.577], [6.892, 1.698, 24.179], [4.603, 1.739, 19.008], [0.356, 5.369, 19.346], [0.174, 5.201, 22.789], [0.174, 8.705, 22.786], [0.177, 1.704, 22.796], [8.15, 8.714, 22.588], [2.938, 6.955, 24.545], [0.291, 8.916, 18.407], [6.763, 0.186, 20.66], [8.345, 2.323, 15.836], [5.744, 3.446, 24.608], [2.901, 8.715, 22.589], [0.949, 6.867, 18.135], [3.925, -0.068, 21.022], [2.936, 3.453, 24.556], [4.314, 6.949, 23.079], [6.897, 5.198, 24.178], [4.474, 3.409, 20.987], [0.499, 6.954, 24.598], [8.152, 1.702, 22.596], [4.308, -0.049, 23.078], [1.959, 5.252, 20.602], [2.212, 6.187, 16.886], [4.609, 0.665, 14.935], [9.558, -0.046, 23.081], [0.01, 0.081, 16.279], [3.458, 8.578, 20.27], [1.57, -0.089, 17.652], [5.75, 6.949, 24.604], [8.53, 5.216, 20.298], [6.319, 1.974, 20.008], [6.897, 8.702, 24.175], [3.243, 1.763, 20.44], [5.796, 3.358, 15.657], [8.419, 8.92, 19.416], [1.646, 5.201, 24.175], [5.424, 8.7, 22.789], [1.645, 1.702, 24.183], [8.184, 3.453, 24.552], [8.268, 5.256, 18.27], [0.493, -0.049, 24.607], [2.387, 1.635, 16.564], [2.798, 8.865, 18.472], [9.429, 6.97, 21.006], [9.497, 3.476, 20.942], [8.184, -0.05, 24.553], [4.124, 6.755, 20.991], [10.04, 1.612, 18.456], [5.295, 5.162, 20.0], [5.741, -0.049, 24.604], [1.681, 3.182, 20.595], [2.935, -0.046, 24.552], [0.496, 3.455, 24.61], [9.562, 6.954, 23.076], [0.067, 1.901, 20.268], [-0.295, 8.703, 20.29], [9.56, 3.45, 23.084], [6.921, 3.912, 20.404], [8.151, 5.204, 22.592], [8.189, 6.955, 24.545], [2.904, 5.199, 22.592], [1.646, 8.706, 24.173], [2.902, 1.706, 22.597], [4.309, 3.447, 23.083], [3.259, 5.081, 19.217], [5.425, 5.197, 22.793], [7.231, 3.696, 16.98], [7.31, 2.057, 18.318], [7.325, 7.626, 17.06], [6.601, 1.619, 14.303], [5.998, 5.814, 14.065], [2.085, 0.142, 14.11], [2.36, 0.734, 9.97], [-0.492, 0.054, 21.0], [3.655, 0.829, 12.298], [5.607, 4.572, 18.092], [2.902, 9.786, 16.234], [5.207, 2.544, 12.099], [2.326, 7.544, 14.823], [5.306, 8.592, 19.43], [3.512, 4.0, 16.791], [5.316, 9.013, 16.845], [1.763, 0.795, 19.515], [9.902, 6.786, 16.922], [4.63, 7.575, 15.203], [6.834, 6.503, 20.397], [0.101, 1.828, 14.205], [7.108, 0.018, 15.85], [7.827, 5.332, 15.854], [8.647, 0.421, 17.233]]}, "run_times": ["melt and quench of 2 cells with the learned potential PET-MAD, 64 runs (165 atoms): 2,107 to 7,137 s each on 4 vCPUs (AMD EPYC, Intel Xeon).", "r²SCAN relaxation, 128 runs (165 atoms): 450 to 18,720 s each on 16 vCPUs (AMD EPYC, Intel Xeon).", "HSE06 single point, 4 runs (165 atoms): 809 to 3,202 s each on 16 vCPUs (AMD EPYC, Intel Xeon)."]}